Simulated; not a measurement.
{"formula": "YCu3Rh4O12", "space_group": "Im-3", "property": "orbital make-up of the electronic states", "method": {"name": "r²SCAN+U (U = 3 eV on Cu), with Löwdin's projections of the states", "program": "our DFT code", "known_error": "In our tests on eleven compounds of Cr to Ni, VASP's U, which acts on other orbitals than our DFT code's, gave the d states 1 to 9 points more of the valence edge, in one made the lowest empty state another band's, and moved the d states' centre up by up to 0.4 eV and the anion's p down by up to 0.6 in the five where those were compared, while another choice of orbitals often changes a share by 10 to 60% of itself."}, "notes": ["Our DFT code projects the states on free atoms' orbitals, made orthogonal by Löwdin's method, and our own script averages over energy, so counts and shares are approximate.", "A shell's centre is the mean energy of the middle 80% of its filled states, over all its element's atoms, and its marks are the means around their 10% and 90% points. Its count includes its share of the bonds, so a formally empty shell has one too.", "What a shell has below the lowest energy that is counted, as in the 2s bands of N, O and F, is left out, so its count can be short.", "Energies are from the Fermi level, and states are counted down to −12 eV. A shell may have gaps between its marks, so its centre is a mean and needn't be a level. Weight in a distant band can pull a mark far out, and the centre too.", "The U lowers the filled states of the shell that it acts on and raises the empty ones, so these figures depend on its size.", "Densities of states are of both spins, and are converged to about 5%, except beside narrow peaks and in dips. Those at the Fermi level are averaged over about 0.1 eV, so beside a steep edge they take in its tail.", "The rest of the states lies in shells that aren't named, such as most elements' outer s, or in no orbital, as between the atoms. Most metals' empty p shells aren't projected on, so their neighbours' counts and shares take in part of that weight.", "The d shell of Y is wide enough to take in part of the neighbours' states, so its weight in the filled states and at the Fermi level can be too high.", "The remaining notes are on the crystal's structure and ground state.", "r²SCAN+U can choose the wrong magnetic order, or give one to a crystal that really has none."], "caution": "The crystal's structure or ground state is in some doubt; see the notes after the results.", "structure": {"cell": {"a": 7.438}, "sites": [["Y", "2a", 0, 0, 0], ["Cu", "6b", 0, 0.5, 0.5], ["Rh", "8c", 0.25, 0.25, 0.25], ["O", "24g", 0, 0.1702, 0.3014]], "relaxed_in": "r²SCAN+U (U = 3 eV on Cu)", "starting_structure": "a calculated one from the Alexandria database"}, "values": {"filled_shells": {"Y 4d": {"electrons_per_atom": 1.1, "centre_eV": -4.16, "lower_mark_eV": -7.0, "upper_mark_eV": -1.1}, "Cu 3d": {"electrons_per_atom": 9.2, "centre_eV": -3.83, "lower_mark_eV": -6.2, "upper_mark_eV": -2.2}, "Rh 4d": {"electrons_per_atom": 7.0, "centre_eV": -3.38, "lower_mark_eV": -7.1, "upper_mark_eV": -0.5}, "O 2p": {"electrons_per_atom": 4.9, "centre_eV": -4.25, "lower_mark_eV": -7.0, "upper_mark_eV": -1.1}}, "states_at_the_fermi_level_per_eV_per_atom": 0.17, "mean_states_per_eV_per_atom_in_ranges_from_the_fermi_level": {"−1.5 to 0 eV": 0.63, "−0.3 to 0 eV": 0.5, "0 to 0.3 eV": 0.29, "0 to 1.5 eV": 0.15}, "shares_at_the_fermi_level_percent": {"Rh 4d": 51, "O 2p": 44, "Cu 3d": 1, "Y 4d": 1, "the rest": 2}, "states_at_the_fermi_level_per_eV_per_atom_of_its_element": {"Y 4d": 0.02, "Cu 3d": 0.013, "Rh 4d": 0.43, "O 2p": 0.12}}, "ground_state": {"method": "r²SCAN+U", "program": "our DFT code", "energy_above_hull_meV_per_atom": 44, "magnetic_order": "ferromagnetic", "kind_of_order_is_decided_in_this_method": false}, "notes_on_the_results": {"notes": ["Within 1.5 eV of the Fermi level the density of states, per eV and atom and averaged over about 0.1 eV, is highest (1.01) at −0.65 eV. It stays above half of that from −1.08 to −0.12 eV. Unaveraged, it is under 0.002, as in a gap or a very light band, from about +0.62 to +1.07 eV.", "The remaining notes are on the crystal's structure and ground state.", "The magnetic order is undecided, since the lowest states are too close to rank with confidence.", "The Rh ions lie on a symmetry axis and, by a rough count from the net moment, may have their d level partly filled, and no run started from a Jahn–Teller distortion that alternates from ion to ion. So r²SCAN+U could have missed a gap that needs such a distortion, or an order of the orbitals or charges.", "The electrons with a U may settle in several states, and this is the lowest that a search found in this cell.", "The ground state's Fermi level lies about 0.6 eV below a gap of about 0.5 eV, with 3 holes between them for every 20 atoms.", "The crystal comes out as a metal with its U, which suits insulators: a U favours moments, and an order of charges or orbitals that would open a gap can be missed.", "The ground state leaves out spin–orbit coupling, which is strong on Rh, and can change or remove the moments, and with them the order and any gap."]}, "run_times": {"this_property": ["Our DFT code, r²SCAN+U single point with density of states (20 atoms, 7×7×7 k-mesh, 13×13×13 k-mesh for the density of states, spin-polarised): 71 s on 16 vCPUs (Intel Xeon)."]}}